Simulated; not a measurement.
{"material": "amorphous Hf₅₄Al₄₆ oxide", "nominal_atomic_percent": {"Al": 16.61, "Hf": 19.49, "O": 63.9}, "how_its_cells_were_made": "The learned potential PET-MAD-S 1.6 cooled 6 melts of about 97 atoms (starting temperature 4100 to 4400 K) at 90 to 98 K/ps, with its pressure corrected to DFT's, to 45% of their starting temperature, and then to 300 K in a few ps. VASP, in r²SCAN+rVV10 without spin, then relaxed each glass's atoms and volume at 0 K. Springs kept the hot anions from pairing. So fast a quench leaves more disorder than a real glass has, and the composition may really crystallise or unmix.", "cell": "Number 2 of 6. One cell's values scatter about the glass's.", "atoms_in_the_cell": {"Al": 16, "Hf": 19, "O": 62}, "structure": {"method": "A learned potential's quench, last relaxed in r²SCAN+rVV10 by our DFT code.", "cubic_cell_side_angstrom": 10.524, "positions_angstrom": {"Al": [[1.66, 3.32, 0.27], [0.08, 3.33, 5.75], [7.8, 10.15, 1.9], [0.87, 0.64, 5.52], [10.36, 6.2, 6.89], [8.08, 7.28, 0.81], [5.9, 5.32, 6.42], [5.53, 1.22, 3.95], [9.52, 9.18, 7.14], [7.37, 0.13, 9.07], [3.0, 8.19, 0.64], [8.01, 6.29, 8.38], [0.02, 9.24, 1.1], [6.0, 6.21, 3.2], [1.47, 2.88, 7.99], [10.16, 1.52, 0.93]], "Hf": [[2.85, 5.38, 1.92], [8.4, 2.11, 3.89], [3.67, 8.57, 3.93], [8.44, 4.32, 0.84], [8.71, 5.35, 4.5], [2.43, 5.21, 5.45], [0.63, 6.23, 10.12], [2.15, 8.31, 6.83], [3.65, 1.15, 6.33], [10.13, 8.75, 4.29], [4.94, 10.43, 0.89], [2.23, 0.85, 2.79], [6.83, 9.32, 4.84], [5.47, 2.93, 8.96], [1.72, 0.07, 9.01], [8.27, 3.37, 7.67], [3.34, 5.58, 8.52], [5.15, 3.17, 1.68], [5.56, 8.05, 8.9]], "O": [[2.35, 4.63, 3.62], [1.19, 2.09, 1.63], [4.85, 2.17, 5.26], [3.31, 3.67, 0.89], [9.69, 2.99, 0.16], [1.6, 2.03, 9.55], [7.17, 0.82, 4.86], [4.86, 8.39, 0.29], [3.76, 7.51, 8.1], [1.78, 9.41, 5.04], [3.12, 7.35, 2.3], [4.95, 1.71, 0.05], [9.94, 10.24, 5.73], [8.32, 9.36, 3.52], [10.51, 7.81, 6.16], [1.68, 4.42, 9.13], [8.85, 8.81, 1.18], [6.38, 3.81, 7.18], [6.65, 3.59, 0.48], [7.29, 1.88, 8.66], [0.58, 9.79, 2.72], [6.51, 2.53, 3.09], [8.67, 3.38, 5.51], [1.05, 4.86, 1.05], [8.64, 5.6, 6.72], [2.98, 9.9, 10.39], [2.81, 6.5, 10.34], [0.73, 9.1, 8.1], [6.97, 10.41, 0.29], [1.9, 3.48, 6.33], [8.01, 8.6, 6.17], [3.16, 9.94, 7.48], [3.35, 9.76, 2.3], [3.88, 2.3, 7.97], [10.48, 1.96, 4.61], [1.45, 1.18, 7.14], [6.65, 5.53, 4.75], [2.94, 7.19, 5.18], [8.76, 4.0, 2.93], [4.88, 4.76, 9.32], [8.89, 1.08, 2.11], [8.81, 10.02, 8.45], [0.16, 0.09, 0.05], [6.12, 10.35, 2.64], [9.85, 6.66, 8.57], [9.58, 6.93, 3.76], [4.86, 5.07, 2.49], [10.27, 3.15, 7.52], [7.34, 7.34, 9.74], [4.15, 1.55, 2.58], [4.74, 10.08, 4.96], [5.94, 9.85, 8.39], [2.37, 1.26, 4.68], [7.26, 6.31, 2.0], [6.37, 6.61, 7.56], [5.56, 7.8, 3.87], [1.64, 6.23, 7.28], [8.13, 4.67, 9.17], [9.39, 6.12, 0.58], [4.13, 5.18, 6.54], [0.19, 5.1, 5.39], [1.07, 8.0, 0.51]]}}, "density": {"method": "The volume that VASP's r²SCAN+rVV10 gave after the learned potential's quench.", "known_error": "It was 4% from the measured density (root mean square) in 45 oxide glasses and dense films.", "g_per_cm3": 6.86}, "thermal_conductivity": {"method": "Calculated by the harmonic theory of Allen and Feldman, in r²SCAN+rVV10 without spin, by our plane-wave PAW DFT code. That relaxed the cell's atoms again at its volume, to 0.003 eV/Å, and found its force constants by perturbation theory, at 500 eV and Γ. They were interpolated to 4×4×4 wavevectors, with the long-ranged forces of the Born charges. A mode's diffusivity sums its couplings to the others by the heat flux, and we gave that sum's delta function a Gaussian's standard deviation of 1.3 meV, which is four spacings of the lower half of the modes. The modes have Bose–Einstein statistics, and the structure is frozen at every temperature. Anharmonicity, the long free paths of sound waves, any electrons' heat and a film's interfaces are left out.", "known_error": "It usually reads low, and it failed its check on films. For about 55 bulk oxide glasses at room temperature, it gave a median 0.8 of the measured value, and 0.65 to 1.1 for eight in ten. About a quarter of those were measured as diffusivities, which we multiplied by our own heat capacities. For 19 oxide and nitride films the median was 0.8 too, but that range was 0.5 to 1.6, and it predicted the changes between one laboratory's films no better than assuming none. In–Zn and In–Ga–Zn oxides read 0.45 to 0.75, and no oxide of Hf or Zr could be checked. Other temperatures are nearly unchecked, and the cold values can be much lower still, as Si₃N₄'s was at 100 K.", "at_300_k_w_per_m_k": 0.82, "along_x_y_and_z_at_300_k_w_per_m_k": [0.842, 0.796, 0.823], "by_temperature_w_per_m_k": {"100 K": 0.364, "150 K": 0.521, "200 K": 0.648, "250 K": 0.746, "300 K": 0.82, "400 K": 0.917, "500 K": 0.972, "600 K": 1.01}}, "dielectric_response": {"method": "Perturbation theory in r²SCAN+rVV10 by our DFT code, on a shifted 2×2×2 mesh, with the ions' part from the harmonic modes at Γ. One soft mode can dominate that part in a cell.", "known_error": "These weren't themselves checked against measurements. In 356 oxide cells both constants were a median 2% above those of a method in VASP, whose static constant erred by about 25% against measured oxides. That one was 1.6 to 1.8 times too high for five of nine films with much La or Zr, and only 0.4 to 0.6 of the four highest measured constants, those of Nb₂O₅, SrTa₂O₆, LaLuO₃ and a bismuth borate.", "electronic_dielectric_constant": 3.65, "static_dielectric_constant": 14.3, "mean_born_charges_e": {"Al": 2.95, "Hf": 4.73, "O": -2.21}}, "run_times": ["r²SCAN+rVV10 relaxation, perturbation theory with a field and Allen–Feldman sums in our DFT code (97 atoms): 573 s on 16 vCPUs (AMD EPYC)."]}